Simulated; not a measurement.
{"formula": "BaSiSe3", "space_group": "C2/m", "property": "refractive index and optical absorption", "method": {"name": "r²SCAN+rVV10 by independent particles, moved to HSE06's gap, without excitons, local fields, phonons or spin–orbit coupling", "program": "dft", "known_error": "In our tests on 54 crystals with direct gaps over 1.2 eV, it missed the refractive index measured below the gap by 3% on average, while Abbe numbers were about a quarter too high, and absorption near the edge was often only half the measured."}, "notes": ["The onsets share the error of HSE06's gap. In our tests on 150 semiconductors to which it gave 1 to 4 eV, HSE06 missed the measured gap by 0.3 eV on average, and was up to about 1 eV too narrow in ionic ones.", "Coordinates of k are in the reciprocal axes of the conventional cell.", "The remaining notes are on the crystal's structure and ground state.", "The gap in r²SCAN+rVV10 is typically 20 to 30% too narrow, by our tests."], "structure": {"cell": {"a": 11.265, "b": 9.423, "c": 5.338, "beta": 92.54}, "sites": [["Ba", "4i", 0.1806, 0, 0.7527], ["Si", "4g", 0, 0.336, 0], ["Se", "4i", 0.3928, 0, 0.2218], ["Se", "8j", 0.1241, 0.2076, 0.241]], "relaxed_in": "r²SCAN+rVV10", "starting_structure": "a calculated one from the Alexandria database"}, "values": {"refractive_index_at_long_wavelengths": 2.39, "electronic_permittivity": 5.71, "refractive_index_at_589_nm": 2.53, "refractive_index_at_589_nm_by_polarisation": {"at 30° from c": 2.41, "along b": 2.58, "at 33° from a": 2.59}, "birefringence_at_long_wavelengths": 0.145, "birefringence_at_589_nm": 0.176, "abbe_number": 13, "onset_of_direct_absorption_at_1_per_μm_eV": 3.29, "onset_above_band_gap_eV": 0.31, "onset_of_direct_absorption_at_10_per_μm_eV": 3.59, "direct_absorption_at_589_nm_per_μm": 0, "efficiency_of_an_ideal_solar_cell_0.5_μm_thick_by_direct_absorption_percent": 2.3}, "ground_state": {"method": "r²SCAN+rVV10", "program": "dft", "energy_above_hull_meV_per_atom": 22, "magnetic_order": "none"}, "notes_on_the_results": {"notes": ["Every transition is moved up by 0.51 eV, which makes the least direct gap 3.11 eV, as in HSE06. The band gap in HSE06 is 2.98 eV, and without phonons nothing is absorbed between the two.", "The transition across r²SCAN+rVV10's least direct gap, at a point near k = (0, 0.19, 0), is forbidden or nearly so: its Kane energy 2|p|²/m is under 0.01 eV. The first transition at that point whose mean Kane energy is 1 eV or more lies 0.89 eV higher.", "Some polarisation reaches 1 per μm at 3.25 eV, and at 3.35 eV all of them do, a spread of 0.10 eV. The first polarisation lies along b and the last along c, 90° apart.", "Up to 10 eV, the mean ε₂, smoothed, has a peak of 8.9 at 7.1 eV.", "Sunlight (AM1.5G) offers 1.9 mA/cm² above the band gap of 2.98 eV, of which a film 500 nm thick on a mirror, with no reflection at its front, absorbs 0.9 by direct transitions. With only the radiative loss of a perfect absorber with that gap, a film's efficiency would be 2.3%."]}, "run_times": {"this_property": ["HSE06 single point with band energies (10 atoms, 36 k-points, bands at 7 k-points): 32 s on 16 vCPUs (AMD EPYC).", "r²SCAN+rVV10 single point with independent-particle optics, 2 runs (10 atoms, 72 k-points): 29 s (1 k-point for the optics, 32 empty bands) and 5.4 min (61 empty bands) on 4 vCPUs (AMD EPYC).", "Together these used 32 vCPU-minutes."]}}